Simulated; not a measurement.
{"formula": "MgPdPt2B", "space_group": "P4/mmm", "property": "orbital make-up of the electronic states", "method": {"name": "r²SCAN, with Löwdin's projections of the states", "program": "our DFT code", "known_error": "In our tests on 61 crystals, our DFT code and VASP agreed within 0.05 eV on a centre and 1 point on a share nine times in ten, but another choice of orbitals often changes a share by 10 to 60% of itself, and typically moves a centre by 0.1 eV, or by 0.3 for an early metal's d and 0.7 for a metal's p."}, "notes": ["Our DFT code projects the states on free atoms' orbitals, made orthogonal by Löwdin's method, and our own script averages over energy, so counts and shares are approximate.", "A shell's centre is the mean energy of the middle 80% of its filled states, over all its element's atoms, and its marks are the means around their 10% and 90% points. Its count includes its share of the bonds, so a formally empty shell has one too.", "Energies are from the Fermi level, and states are counted down to −12 eV, or −17 for B 2p. A shell may have gaps between its marks, so its centre is a mean and needn't be a level. Weight in a distant band can pull a mark far out, and the centre too.", "Densities of states are of both spins, and are converged to about 5%, except beside narrow peaks and in dips. Those at the Fermi level are averaged over about 0.1 eV, so beside a steep edge they take in its tail.", "The rest of the states lies in shells that aren't named, such as most elements' outer s, or in no orbital, as between the atoms. Most metals' empty p shells aren't projected on, so their neighbours' counts and shares take in part of that weight.", "These states are calculated without spin–orbit coupling, which would split Pt 5d."], "values": {"filled_shells": {"Pd 4d": {"electrons_per_atom": 9.4, "centre_eV": -3.41, "lower_mark_eV": -5.8, "upper_mark_eV": -1.7}, "Pt 5d": {"electrons_per_atom": 9.0, "centre_eV": -4.03, "lower_mark_eV": -6.6, "upper_mark_eV": -1.9}, "B 2p": {"electrons_per_atom": 2.6, "centre_eV": -5.68, "lower_mark_eV": -8.1, "upper_mark_eV": -1.6}}, "states_at_the_fermi_level_per_eV_per_atom": 0.48, "mean_states_per_eV_per_atom_in_ranges_from_the_fermi_level": {"−1.5 to 0 eV": 0.3, "−0.3 to 0 eV": 0.41, "0 to 0.3 eV": 0.5, "0 to 1.5 eV": 0.34}, "shares_at_the_fermi_level_percent": {"Pt 5d": 38, "B 2p": 18, "Pd 4d": 14, "the rest": 30}, "states_at_the_fermi_level_per_eV_per_atom_of_its_element": {"Pd 4d": 0.33, "Pt 5d": 0.46, "B 2p": 0.43}}, "structure": {"cell": {"a": 4.132, "c": 4.257}, "sites": [["Mg", "1a", 0, 0, 0], ["Pd", "1c", 0.5, 0.5, 0], ["Pt", "2e", 0, 0.5, 0.5], ["B", "1d", 0.5, 0.5, 0.5]], "relaxed_in": "r²SCAN", "starting_structure": "a calculated one from the Alexandria database"}, "ground_state": {"method": "r²SCAN", "program": "our DFT code", "energy_above_hull_meV_per_atom": 99, "magnetic_order": "none"}, "notes_on_the_results": {"notes": ["Within 1.5 eV of the Fermi level the density of states, per eV and atom and averaged over about 0.1 eV, is highest (0.85) at −1.45 eV. Within 1.5 eV of the Fermi level it is lowest (0.031) at −0.85 eV."]}, "run_times": {"this_property": ["Our DFT code, r²SCAN single point with density of states (5 atoms, 648 k-points, 16×16×16 k-mesh for the density of states): 25 s on 4 vCPUs (AMD EPYC)."]}}